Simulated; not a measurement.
{"formula": "TlAg2RuCl8", "space_group": "P2/m", "property": "electric field gradients and quadrupole couplings", "method": {"name": "r²SCAN+rVV10", "program": "dft", "known_error": "In our tests on 74 crystals, none a known magnet or with a U, 83 quadrupole couplings lay typically 10% from the measured ones, but small ones can be far off, and in four salts with nearly degenerate d orbitals Fe's Mössbauer splittings were mostly 1.6 to 3 times too large."}, "notes": ["The gradients are for atoms at rest. Vzz is the tensor's principal value of largest size. A coupling is the size of eQVzz/h, for the isotope's tabulated quadrupole moment Q (Stone, IAEA, INDC(NDS)-0833, 2021). A site's number counts its element's sites in the structure's order.", "Spin–orbit coupling is left out, which can move the gradients at and beside Tl. In our tests it moved some heavy elements' by next to nothing, and Bi's in Bi₂Se₃ by over half.", "We haven't compared a gradient at Tl with measurement, so the known error doesn't cover it.", "The gradients are those of the magnetic state, whose order, uneven filling of the orbitals or slight distortion can give a site a gradient or an asymmetry that the structure's symmetry forbids. Where it makes a site's atoms differ, the largest is given. An NQR line leaves out the hyperfine field of that order, which would split it.", "The remaining notes are on the crystal's structure and ground state.", "Without a U, the gap in r²SCAN+rVV10 of a compound with moments on an open d shell can be several times too narrow.", "The magnetic orders were compared without spin–orbit coupling, which is strong on Ru, and can change which is lowest.", "r²SCAN+rVV10 can choose the wrong magnetic order, or give one to a crystal that really has none."], "caution": "The crystal's structure or ground state is in some doubt; see the notes after the results.", "values": {"sites": {"Tl": {"Vzz_1e21_V_per_m2": 20.9, "asymmetry": 0.67}, "Ag": {"Vzz_1e21_V_per_m2": 4.98, "asymmetry": 0.72}, "Ru": {"Vzz_1e21_V_per_m2": -15.3, "asymmetry": 0.72, "isotope": "101Ru", "quadrupole_coupling_size_MHz": 170, "highest_NQR_line_MHz": 47.2}, "Cl1": {"Vzz_1e21_V_per_m2": 15.9, "asymmetry": 0.49, "Vzz_axis": "towards a neighbouring Tl", "isotope": "35Cl", "quadrupole_coupling_size_MHz": 31.4, "highest_NQR_line_MHz": 16.3}, "Cl2": {"Vzz_1e21_V_per_m2": 17.4, "asymmetry": 0.1, "Vzz_axis": "towards a neighbouring Ru", "isotope": "35Cl", "quadrupole_coupling_size_MHz": 34.5, "highest_NQR_line_MHz": 17.3}, "Cl3": {"Vzz_1e21_V_per_m2": -16.1, "asymmetry": 0.58, "Vzz_axis": "at 88° to its shortest bond (to Ru)", "isotope": "35Cl", "quadrupole_coupling_size_MHz": 31.9, "highest_NQR_line_MHz": 16.8}}}, "structure": {"cell": {"a": 5.897, "b": 7.727, "c": 6.211, "beta": 92.32}, "sites": [["Tl", "1a", 0, 0, 0], ["Ag", "2l", 0.5, 0.2629, 0.5], ["Ru", "1b", 0, 0.5, 0], ["Cl", "2m", 0.261, 0, 0.3414], ["Cl", "2n", 0.2303, 0.5, 0.3184], ["Cl", "4o", 0.2257, 0.2792, 0.8563]], "relaxed_in": "r²SCAN+rVV10", "starting_structure": "a calculated one from the Alexandria database"}, "ground_state": {"method": "r²SCAN+rVV10", "program": "dft", "energy_above_hull_meV_per_atom": 23, "magnetic_order": "antiferromagnetic"}, "notes_on_the_results": {"notes": ["By Löwdin's projections, Cl1's p orbital along the axis of Vzz holds 1.64 electrons, and the two across it 1.91 each on average; Cl2's p orbital along the axis of Vzz holds 1.63 electrons, and the two across it 1.90 each on average; Cl3's p orbital along the axis of Vzz holds 1.95 electrons, and the two across it 1.70 each on average. These counts move charge from anions to cations, so they compare only between sites with like neighbours, and to about 0.03 electron. In our tests such counts followed large changes of a gradient, but not always those of about 10%.", "The remaining notes are on the crystal's structure and ground state.", "The crystal's strongest bonds, judged by their lengths, formed layers before its relaxation, and now form a three-dimensional network."]}, "run_times": {"this_property": ["r²SCAN+rVV10 single point with electric field gradients (24 atoms, 90 k-points, spin-polarised): 64 s on 16 vCPUs (Intel Xeon).", "r²SCAN+rVV10 single point (24 atoms, 90 k-points, spin-polarised): 99 s on 16 vCPUs (Intel Xeon).", "Together these used 43 vCPU-minutes."]}}